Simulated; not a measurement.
{"formula": "HfOS", "space_group": "P2_13", "property": "Seebeck coefficient against doping and temperature", "of": {"carriers": "electrons"}, "method": {"name": "Boltzmann equation at a constant relaxation time, on r²SCAN's bands with spin–orbit coupling", "program": "The DFT code and BoltzTraP2 26.3.1"}, "notes": ["BoltzTraP2 interpolated the bands from 58 k-points that symmetry leaves distinct, and misses further points near the edges by about 4 meV.", "Each mass is that of one parabolic band with as many electrons and the same conductivity or Seebeck coefficient.", "While one sign of carrier conducts, the coefficient depends on how the relaxation time changes with energy, and not on its length. The second set of values has scattering in proportion to the density of states, which in doped crystals missed measurements by more, nearly always falling short, and sometimes had the wrong sign.", "Doping only moves the Fermi level in the static crystal's bands, which is crude at 10²¹ per cm³. Phonon drag and polarons are left out, and whether the crystal can be so doped or so heated isn't calculated.", "The remaining notes are on the crystal's structure and ground state.", "The gap in r²SCAN is typically 20 to 30% too narrow, by our tests.", "With spin–orbit coupling a gap in r²SCAN is usually too narrow, so it needn't be nearer the real one than the gap without."], "caution": "Some of these results are doubtful; see the notes after them.", "structure": {"cell": {"a": 5.681}, "sites": [["Hf", "4a", 0.32, 0.32, 0.32], ["O", "4a", 0.9048, 0.9048, 0.9048], ["S", "4a", 0.5812, 0.5812, 0.5812]], "relaxed_in": "r²SCAN", "starting_structure": "a calculated one from the Materials Project"}, "values": {"net_doping_per_cm3": [1e+18, 1e+19, 1e+20, 1e+21], "seebeck_coefficient_microvolt_per_K": {"300 K": [-616, -418, -231, -89], "600 K": [-717, -519, -323, -143], "900 K": [-765, -567, -369, -178]}, "seebeck_coefficient_with_scattering_by_density_of_states_microvolt_per_K": {"300 K": [-549, -353, -175, -75], "600 K": [-668, -470, -278, -114], "900 K": [-720, -522, -325, -139]}, "conductivity_over_relaxation_time_1e18_per_ohm_m_s": {"300 K": [0.021, 0.21, 2.0, 18], "600 K": [0.019, 0.19, 1.9, 19], "900 K": [0.018, 0.18, 1.8, 18]}, "fermi_level_above_the_conduction_band_bottom_eV": {"300 K": [-0.12, -0.06, 0.0, 0.12], "600 K": [-0.3, -0.18, -0.06, 0.1], "900 K": [-0.5, -0.32, -0.14, 0.07]}, "conductivity_mass_in_electron_masses": {"300 K": [1.3, 1.3, 1.4, 1.5], "600 K": [1.5, 1.5, 1.5, 1.5], "900 K": [1.5, 1.5, 1.5, 1.6]}, "seebeck_mass_in_electron_masses": {"300 K": [2.6, 2.6, 2.7, 3.1], "600 K": [2.8, 2.8, 2.8, 2.8], "900 K": [2.7, 2.7, 2.7, 2.6]}, "highest_power_factor_over_relaxation_time_1e10_W_per_m_K2_s": {"300 K": 15, "600 K": 38, "900 K": 57}, "doping_at_that_power_factor_per_cm3": {"300 K": 8e+20, "600 K": 9e+20, "900 K": 1e+21}, "seebeck_coefficient_at_that_power_factor_microvolt_per_K": {"300 K": -103, "600 K": -148, "900 K": -178}, "gap_of_these_bands_eV": 3.18}, "ground_state": {"method": "r²SCAN", "program": "dft", "energy_above_hull_meV_per_atom": 0, "magnetic_order": "none"}, "notes_on_the_results": {"notes": ["The bands have a gap of 3.18 eV, against a gap of 3.29 eV without spin–orbit coupling.", "Within 0.3 eV of their bottom, the conduction bands have minima at a point near k = (0.39, 0.39, 0.39) (8 valleys, with one spin), at a point near k = (0.43, 0.43, 0.43) (one valley, with one spin, 0.09 eV higher), at a point near k = (0.5, 0.5, 0.39) (one valley, with one spin, 0.10 eV higher), at R (one valley, with one spin, 0.14 eV higher) and further off at other points. Here k is in the reciprocal axes of the conventional cell. Valleys with a barrier of under 15 meV between them count as one. Where the coupling parts the spins, a valley that is named for a point may lie beside it.", "The highest power factor is sought among the dopings of 10¹⁷ to 10²¹ per cm³ that give the coefficient the carriers' own sign, and leave the Fermi level within 0.5 eV of the gap. At 900 K it is still rising at one of those limits.", "The remaining notes are on the crystal's structure and ground state.", "Learned potentials relaxed some other structures of this formula and put them higher, and DFT didn't calculate them, so one may still be lower."], "on_the_method": {"known_error": "In our only tests with gaps over 1 eV in r²SCAN, on three oxides and TiCoSb, whose gaps reach 2.2 eV, it fell short of all 14 measured coefficients, typically by a third."}}, "run_times": {"this_property": ["r²SCAN+SOC single point with band energies, 2 runs (12 atoms, 54 k-points): 16 s (bands at 22 k-points) and 32 s (bands at 72 k-points) on 16 vCPUs (AMD EPYC).", "r²SCAN+SOC single point with band energies (12 atoms, 54 k-points, bands at 4 k-points): 26 s on 4 vCPUs (AMD EPYC).", "BoltzTraP2, band interpolation and Boltzmann transport (12 atoms, 22 bands, 58 irreducible k-points): 7 s on 4 vCPUs (AMD EPYC).", "BoltzTraP2, band interpolation and search for valleys (12 atoms, 22 bands, 58 irreducible k-points): 3 s on 4 vCPUs (AMD EPYC).", "Together these used 15 vCPU-minutes."]}}